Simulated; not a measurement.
{"formula": "HoPdZn", "space_group": "P-62m", "property": "phonon spectrum", "method": {"name": "harmonic phonons by finite displacements in r²SCAN", "program": "Our DFT code for the forces and phonopy 4.13 for the interpolation, with our own scripts for the force constants and sums", "known_error": "In our tests on crystals that r²SCAN makes metals without moments, the entropy at 298 K was typically 2% from the measured one and at worst 13% too low (13 crystals), the highest optical frequency at Γ, without any longitudinal shift, typically 4% and at worst 14% (14), and the zone's boundary wasn't tested."}, "notes": ["The force constants are from frozen waves at 6 distinct wavevectors, on a superlattice that is at least 14 Å across.", "The electrons are smeared by 0.15 eV, which weakens any anomaly that comes from the Fermi surface.", "The sums over the modes are given whether or not the crystal survives to each temperature, and leave out anharmonicity, thermal expansion and the electrons' part.", "The sums also lack the part of the 4f electrons that are held in the core.", "The k-points can move a metal's low modes far: in our tests a denser mesh raised one by half in one metal, and made a large imaginary one real in another.", "An instability that the Fermi surface causes between the calculated wavevectors could be missed, as could a weak one to a uniform strain.", "The Debye temperature is that of a Debye spectrum with the same mean frequency, and can lie far from the usual one, which rests on the sound waves.", "The dispersion's lines are in the reciprocal axes of the conventional cell, and run from Γ up to the wave that doubles the primitive cell. A point with * is interpolated, which is least sure for the lowest branches, and can make a real mode imaginary.", "Our tests of these vibrations against measurement had no crystal with a partly filled 4f shell in the core.", "The remaining notes are on the crystal's structure and ground state.", "A real form can lie above another if it is made at high pressure or temperature. DFT can also misrank two forms, as r²SCAN puts rutile above anatase, and hcp Co above bcc.", "Ho is calculated as trivalent, with its 4f electrons held in the core, so their moment and levels are left out. Its PAW file is pslibrary's, regenerated with an added f projector that was set by agreement with VASP."], "caution": "The crystal's structure or ground state is in some doubt; see the notes after the results.", "values": {"has_imaginary_modes": false, "highest_frequency_cm-1": 184, "optical_frequencies_at_gamma_cm-1": [66, 66, 79, 79, 82, 87, 87, 90, 105, 114, 118, 118, 127, 130, 130, 136, 136, 137, 137, 138, 156, 156, 158, 175], "frequencies_at_zone_boundary_cm-1": {"L": [31, 55, 60, 71, 80, 81, 87, 87, 88, 90, 97, 99, 105, 111, 115, 124, 126, 129, 129, 137, 138, 142, 144, 148, 152, 154, 184], "M": [44, 45, 53, 54, 68, 79, 81, 84, 88, 91, 91, 99, 113, 114, 116, 120, 123, 124, 136, 138, 139, 140, 140, 153, 157, 159, 174], "A": [50, 58, 75, 75, 80, 80, 84, 85, 85, 99, 99, 99, 99, 108, 108, 112, 119, 125, 131, 134, 134, 143, 149, 149, 156, 156, 183]}, "dispersion_cm-1": {"(ζ, 0, 0)": {"ζ = 0": [0, 0, 0, 66, 66, 79, 79, 82, 87, 87, 90, 105, 114, 118, 118, 127, 130, 130, 135, 135, 137, 137, 138, 156, 156, 158, 175], "ζ = 1/4*": [23, 26, 48, 60, 67, 77, 81, 83, 83, 88, 89, 106, 115, 116, 116, 124, 125, 127, 136, 137, 138, 138, 139, 154, 155, 159, 175], "ζ = 1/2": [44, 45, 53, 54, 68, 79, 81, 84, 88, 91, 91, 99, 113, 114, 116, 120, 123, 124, 136, 138, 139, 140, 140, 153, 157, 159, 174]}, "(ζ, ζ, 0)": {"ζ = 0": [0, 0, 0, 66, 66, 79, 79, 82, 87, 87, 90, 105, 114, 118, 118, 127, 130, 130, 135, 135, 137, 137, 138, 156, 156, 158, 175], "ζ = 1/3*": [52, 52, 56, 60, 61, 61, 87, 87, 88, 90, 100, 100, 110, 115, 116, 116, 121, 121, 138, 138, 139, 139, 139, 155, 157, 157, 174], "ζ = 1/2": [44, 45, 53, 54, 68, 79, 81, 84, 88, 91, 91, 99, 113, 114, 116, 120, 123, 124, 136, 138, 139, 140, 140, 153, 157, 159, 174]}, "(0, 0, ζ)": {"ζ = 0": [0, 0, 0, 66, 66, 79, 79, 82, 87, 87, 90, 105, 114, 118, 118, 127, 130, 130, 135, 135, 137, 137, 138, 156, 156, 158, 175], "ζ = 1/4": [43, 43, 63, 75, 76, 76, 83, 83, 88, 88, 88, 90, 112, 112, 118, 118, 121, 127, 135, 136, 136, 144, 144, 155, 157, 157, 181], "ζ = 1/2": [50, 58, 75, 75, 80, 80, 84, 85, 85, 99, 99, 99, 99, 108, 108, 112, 119, 125, 131, 134, 134, 143, 149, 149, 156, 156, 183]}}, "density_of_states": {"bin_width_cm-1": 10, "percent_of_modes": [0, 0, 1, 2, 2, 4, 6, 7, 12, 8, 5, 10, 10, 12, 8, 10, 0, 2, 2]}, "mean_frequency_cm-1": 109, "mean_frequency_by_element_cm-1": {"Ho": 91, "Pd": 109, "Zn": 128}, "debye_temperature_of_the_mean_frequency_K": 210, "widest_gap_cm-1": 15, "branch_groups": [{"branches": 26, "range_cm-1": [0, 159], "kinetic_energy_percent": {"Ho": 35, "Pd": 33, "Zn": 33}}, {"branches": 1, "range_cm-1": [174, 184], "kinetic_energy_percent": {"Zn": 52, "Pd": 46}}], "zero_point_energy_meV_per_atom": 20.3, "vibrational_free_energy_meV_per_atom": {"50 K": 19, "100 K": 13, "200 K": -15, "298 K": -54, "600 K": -218, "1000 K": -496}, "vibrational_entropy_J_per_K_mol_atoms": {"50 K": 6.5, "100 K": 18.0, "200 K": 33.3, "298 K": 42.9, "600 K": 60.1, "1000 K": 72.8}, "isochoric_heat_capacity_J_per_K_mol_atoms": {"50 K": 12.1, "100 K": 20.1, "200 K": 23.6, "298 K": 24.3, "600 K": 24.8, "1000 K": 24.9}, "isochoric_specific_heat_at_298_K_J_per_g_K": 0.217, "mean_on_site_force_constant_N_per_m": {"Ho": 88, "Pd": 81, "Zn": 68}, "rms_displacement_along_one_axis_at_298_K_Å": {"Ho": 0.095, "Pd": 0.104, "Zn": 0.111}, "rms_displacement_along_one_axis_at_0_K_Å": {"Ho": 0.036, "Pd": 0.041, "Zn": 0.048}, "rms_displacement_by_axis_at_298_K_Å": {"Ho": {"c": 0.096, "perpendicular to c": 0.094}, "Pd": {"c": 0.113, "perpendicular to c": 0.099}, "Zn": {"c": 0.11, "perpendicular to c": 0.111}}}, "structure": {"cell": {"a": 7.216, "c": 3.809}, "sites": [["Ho", "3f", 0.4049, 0, 0], ["Pd", "1a", 0, 0, 0], ["Pd", "2d", "1/3", "2/3", 0.5], ["Zn", "3g", 0.7491, 0, 0.5]], "relaxed_in": "r²SCAN", "starting_structure": "a calculated one from the Materials Project"}, "ground_state": {"method": "r²SCAN", "program": "our DFT code", "energy_above_hull_meV_per_atom": 13, "magnetic_order_without_4f_moments": "none"}, "notes_on_the_results": {"notes": ["The zone's boundary is listed only where a wave doubles the cell. The softest mode there has 52% of its kinetic energy on Pd and 41% on Zn. Pd moves furthest.", "The remaining notes are on the crystal's structure and ground state.", "The crystal lies 13 meV per atom above another structure of this formula, one built by analogy with a form of YPdZn, in space group Pnma."]}, "run_times": {"this_property": ["Our DFT code, r²SCAN single point (9 atoms, 768 k-points): 74 s on 4 vCPUs (Intel Xeon).", "Our DFT code, r²SCAN single point, 39 runs: from 49 s (9 atoms, 768 k-points) to 10 min (36 atoms, 192 k-points) on 16 vCPUs, summing to 2.7 h.", "phonopy, phonon spectrum and thermal properties from given force constants (9 atoms): 1 s on 4 vCPUs (Intel Xeon).", "phonopy, phonon density of states from given force constants (9 atoms): 1 s on 4 vCPUs (Intel Xeon).", "phonopy, phonon dispersion from given force constants (9 atoms): 1 s on 4 vCPUs (Intel Xeon).", "Together these used 43 vCPU-hours."]}}